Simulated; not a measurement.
{"material": "amorphous Zr₇₂Si₁₃Ti₁₀Al₅ oxide", "family": "amorphous high-κ oxides", "design": {"base": "Zr", "second": "Si", "second_percent": 13, "third": "Ti", "third_percent": 10, "fourth": "Al", "fourth_percent": 5, "nitrogen": 0}, "nominal_atomic_percent": {"Al": 1.68, "O": 66.39, "Si": 4.37, "Ti": 3.36, "Zr": 24.2}, "method": "One cell of this glass, which learned potentials quenched from the melt and DFT then relaxed. One cell's values scatter about the glass's. Springs kept the hot anions from pairing. So fast a quench leaves more disorder than a real glass has, and the composition may really crystallise or unmix. VASP then calculated the cells in r²SCAN+rVV10 at one k-point, without spin. A cell counts as relaxed if no force is over 0.15 eV/Å. A learned potential proposes how the ions follow a strain or a field, and directions in which it slides are pinned. That can leave one cell's modulus a fifth too high. The moduli are Voigt's averages, an upper bound. Neighbours are counted within 1.32 times the cation's usual distance to its three nearest anions, and their means are over the cations. The mean bond length averages each kind of bond's median. The formation energy is from the elements' crystals and molecules, whose runs had their own cutoff and k-meshes, with no correction. The electrons' responses are plain r²SCAN's. The spectrum is of independent electrons on a finer mesh, with the empty bands raised by HSE06's shift. Tauc's line is fitted where α is 30,000 to 200,000 per cm, and no gap is given where it ends well below the cells' lowest transitions. The index is at 633 nm, from ε∞ in a finite field, with that spectrum's dispersion.", "check_against_measurements": {"summary": "Against measurements on dense films and bulk glasses of oxides and oxynitrides, this method's mean error, and its root-mean-square error in a change, were: density 1% low and 5% (45 cases); Young's modulus 18% low and 21% (29 cases); index 1% high and 3% (34 cases); dielectric constant κ 3% low and 37% (76 cases); Tauc gap 13% low and 23% (31 cases, and 1 with no value). Over amorphous materials of all sorts, they were 1% high and 2% for 50 bond lengths, and 1% high and 13% for 53 coordination numbers. No formation energy or thermal conductivity was compared.", "properties": {"density": {"bar": "met", "least_change_taken_as_resolved": "12%"}, "Young's modulus": {"bar": "missed, with an error in a change of 21% (23% among films), against a bar of 11% and 64% for predicting no change", "least_change_taken_as_resolved": "26%"}, "refractive index": {"bar": "missed, with an error in a change of 4.1% among films, against a bar of 3.5% and 19% for predicting no change", "least_change_taken_as_resolved": "7%"}, "dielectric constant κ": {"bar": "missed, with an error in a change of 37% (45% among films), against a bar of 15% and 90% for predicting no change", "least_change_taken_as_resolved": "57%"}, "Tauc gap": {"bar": "missed, with an error in a change of 23%, against a bar of 9% and 39% for predicting no change", "least_change_taken_as_resolved": "26%"}, "mean bond length": {"bar": "missed, with an error in a change of 2.7% among films, against a bar of 2% and 22% for predicting no change", "least_change_taken_as_resolved": "4%"}, "mean coordination number": {"bar": "missed, with an error in a change of 13% (15% among films), against a bar of 10% and 69% for predicting no change", "least_change_taken_as_resolved": "17%"}}}, "known_limit": "In the comparison with measurements, five of nine films with much La or Zr had a calculated κ of 1.6 to 1.8 times the measured one, though two of LaLuO₃ had a third too little. So a rise in κ that comes from adding either may not be real.", "atoms_in_the_cell": {"Al": 2, "O": 65, "Si": 4, "Ti": 3, "Zr": 24}, "density_g_per_cm3": 4.853, "youngs_modulus_gpa": 130.457, "mean_coordination": 6.0, "mean_bond_length_angstrom": 2.068, "formation_energy_ev_per_atom": -3.495, "bulk_modulus_gpa": 122.991, "shear_modulus_gpa": 49.296, "failures": [], "structure_from_the_learned_potential": {"cubic_cell_side_angstrom": 10.682, "positions_angstrom": {"Al": [[5.878, 10.087, 0.117], [5.0, 4.601, 8.841]], "O": [[9.657, 8.774, 1.812], [4.755, 4.071, 10.561], [4.026, 9.444, 3.515], [7.861, 2.77, 1.808], [5.22, 7.797, 7.234], [7.009, 6.488, 2.229], [9.561, 4.374, 8.157], [5.572, 2.918, 7.95], [7.947, 2.959, 6.52], [7.789, 9.851, 10.301], [9.045, 9.744, 7.155], [2.689, 7.83, 5.305], [3.549, 4.773, 7.853], [6.256, 1.254, 10.581], [2.488, 7.721, 7.986], [4.84, 6.29, 9.628], [2.916, 3.876, 5.299], [9.963, 6.354, 5.019], [4.04, 10.158, 6.42], [10.365, 3.46, 2.342], [6.277, 9.747, 4.732], [3.695, 7.25, 1.803], [9.546, 1.115, 5.45], [4.643, 6.745, 4.272], [6.67, 4.992, 7.966], [10.296, 6.753, 9.063], [1.419, 0.599, 10.319], [4.471, 0.014, 1.252], [9.68, 0.868, 2.559], [9.736, 4.961, 10.636], [9.733, 1.685, 0.016], [6.929, 10.226, 1.95], [7.116, 7.149, 5.155], [1.535, 5.846, 6.494], [8.148, 7.39, 7.851], [1.59, 10.251, 8.089], [2.659, 8.965, 10.372], [5.883, 4.195, 5.52], [4.976, 4.816, 2.652], [3.357, 1.745, 7.082], [3.64, 1.584, 9.536], [5.046, 9.872, 9.228], [6.701, 0.489, 7.237], [1.199, 1.452, 6.372], [2.684, 2.73, 1.826], [1.485, 0.103, 2.132], [5.197, 2.25, 2.505], [9.12, 9.291, 4.584], [10.359, 3.507, 4.936], [1.294, 3.655, 7.549], [7.184, 1.388, 4.152], [5.833, 8.23, 0.51], [1.216, 10.238, 4.999], [10.302, 1.253, 8.056], [7.111, 5.143, 0.045], [3.747, 1.408, 4.307], [2.082, 5.389, 3.363], [0.332, 8.325, 6.591], [9.883, 6.133, 2.208], [8.519, 7.38, 10.587], [1.23, 3.126, 10.103], [0.071, 9.05, 10.017], [8.172, 4.487, 3.651], [1.482, 8.21, 2.796], [1.512, 6.06, 0.04]], "Si": [[1.458, 9.808, 9.662], [2.48, 4.5, 6.698], [1.732, 7.481, 6.587], [6.572, 3.701, 6.908]], "Ti": [[2.806, 0.628, 5.648], [0.147, 10.53, 6.596], [2.918, 6.985, 3.476]], "Zr": [[0.024, 9.773, 3.268], [7.754, 0.128, 5.673], [1.774, 1.761, 8.527], [6.415, 5.576, 4.158], [3.676, 3.379, 3.447], [0.074, 5.098, 3.739], [8.97, 8.835, 9.006], [8.447, 4.708, 1.532], [10.621, 7.099, 0.521], [0.693, 1.934, 1.148], [8.336, 5.705, 9.103], [7.676, 8.32, 1.51], [9.975, 2.824, 6.845], [4.485, 2.231, 0.561], [4.226, 8.025, 8.886], [8.148, 1.056, 0.843], [0.702, 4.92, 9.28], [8.914, 2.455, 3.753], [4.937, 0.865, 8.002], [8.952, 7.728, 5.894], [5.426, 0.352, 3.264], [5.279, 6.041, 0.947], [4.898, 8.428, 5.432], [2.965, 9.392, 1.768]]}}, "structure_relaxed_by_dft": {"cubic_cell_side_angstrom": 10.659, "positions_angstrom": {"Al": [[5.867, 10.064, 0.117], [4.995, 4.596, 8.814]], "O": [[9.628, 8.757, 1.812], [4.734, 4.069, 10.539], [4.039, 9.407, 3.512], [7.845, 2.757, 1.807], [5.195, 7.781, 7.233], [6.988, 6.468, 2.218], [9.545, 4.366, 8.132], [5.55, 2.909, 7.936], [7.919, 2.925, 6.485], [7.769, 9.827, 10.287], [9.025, 9.725, 7.144], [2.686, 7.818, 5.299], [3.544, 4.777, 7.828], [6.238, 1.253, 10.542], [2.464, 7.681, 7.985], [4.861, 6.275, 9.593], [2.896, 3.855, 5.286], [9.94, 6.354, 5.002], [4.033, 10.139, 6.415], [10.341, 3.463, 2.337], [6.269, 9.739, 4.747], [3.689, 7.233, 1.803], [9.539, 1.109, 5.419], [4.63, 6.719, 4.268], [6.659, 4.978, 7.919], [10.269, 6.763, 9.041], [1.41, 0.602, 10.3], [4.468, 0.021, 1.253], [9.674, 0.866, 2.537], [9.733, 4.965, 10.612], [9.715, 1.715, 0.009], [6.916, 10.211, 1.951], [7.078, 7.141, 5.144], [1.516, 5.828, 6.463], [8.125, 7.363, 7.825], [1.585, 10.221, 8.07], [2.658, 8.948, 10.351], [5.852, 4.154, 5.481], [4.965, 4.805, 2.642], [3.348, 1.756, 7.054], [3.625, 1.576, 9.513], [5.026, 9.851, 9.215], [6.695, 0.492, 7.253], [1.188, 1.445, 6.365], [2.67, 2.719, 1.82], [1.497, 0.091, 2.135], [5.189, 2.257, 2.494], [9.091, 9.29, 4.579], [10.338, 3.499, 4.932], [1.293, 3.642, 7.533], [7.156, 1.4, 4.147], [5.804, 8.221, 0.518], [1.216, 10.22, 4.985], [10.273, 1.243, 8.04], [7.102, 5.109, 0.036], [3.742, 1.399, 4.29], [2.088, 5.361, 3.345], [0.322, 8.309, 6.572], [9.864, 6.124, 2.212], [8.482, 7.367, 10.566], [1.235, 3.132, 10.084], [0.065, 9.037, 10.017], [8.167, 4.482, 3.652], [1.474, 8.179, 2.781], [1.533, 6.068, 0.036]], "Si": [[1.451, 9.785, 9.647], [2.468, 4.49, 6.682], [1.722, 7.462, 6.576], [6.546, 3.678, 6.876]], "Ti": [[2.802, 0.627, 5.638], [0.143, 10.5, 6.575], [2.91, 6.96, 3.471]], "Zr": [[0.024, 9.755, 3.252], [7.736, 0.147, 5.678], [1.77, 1.758, 8.513], [6.402, 5.557, 4.136], [3.668, 3.376, 3.444], [0.082, 5.085, 3.737], [8.952, 8.799, 8.988], [8.445, 4.685, 1.523], [10.6, 7.089, 0.528], [0.703, 1.93, 1.161], [8.316, 5.684, 9.079], [7.653, 8.305, 1.522], [9.95, 2.819, 6.831], [4.474, 2.222, 0.557], [4.203, 8.005, 8.888], [8.141, 1.049, 0.814], [0.712, 4.919, 9.265], [8.892, 2.45, 3.742], [4.921, 0.855, 7.985], [8.919, 7.718, 5.876], [5.43, 0.363, 3.263], [5.267, 6.013, 0.935], [4.897, 8.398, 5.421], [2.983, 9.352, 1.767]]}}, "run_times": ["melt and quench on the learned potential PET-MAD-S 1.6 (with VASP's single points, to correct its pressure), 6 runs (98 to 101 atoms): 7,183 to 7,820 s each on 4 vCPUs (AMD EPYC).", "r²SCAN+rVV10 relaxation in VASP, 6 runs (98 to 101 atoms): 350 to 802 s each on 16 vCPUs (AMD EPYC, Intel Xeon).", "r²SCAN response to a field in VASP, 4 runs (98 to 101 atoms): 1,787 to 2,252 s each on 16 vCPUs (AMD EPYC).", "r²SCAN+rVV10 force constants in VASP, 4 runs (98 to 101 atoms): 555 to 876 s each on 16 vCPUs (AMD EPYC, Intel Xeon).", "r²SCAN+rVV10 elastic constants in VASP, 6 runs (98 to 101 atoms): 783 to 1,191 s each on 16 vCPUs (AMD EPYC, Intel Xeon).", "HSE06 levels in VASP, 4 runs (98 to 101 atoms): 148 to 414 s each on 16 vCPUs (AMD EPYC, Intel Xeon).", "r²SCAN optical spectrum in VASP, 4 runs (98 to 101 atoms): 878 to 1,172 s each on 16 vCPUs (AMD EPYC)."]}